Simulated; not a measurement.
{"formula": "Ba2MnSe2F2", "space_group": "P-4m2", "property": "altermagnetism and spin splitting", "method": {"name": "r²SCAN", "program": "dft", "known_error": "Its classing of a given order agreed with a second analysis for all 137 antiferromagnets in our tests, so it is as sure as the calculated order and structure."}, "notes": ["In the calculated order, spins are opposed in all of the Mn–Mn pairs at 4.24 Å and in none at 6.00 Å. The real crystal's pattern can be another.", "The remaining notes are on the crystal's structure and ground state.", "r²SCAN can choose the wrong magnetic order, or give one to a crystal that really has none."], "caution": "The crystal's structure or ground state is in some doubt; see the notes after the results.", "values": {"is_altermagnet": false, "largest_spin_moment_within_a_sphere_μB": 4.25}, "structure": {"cell": {"a": 4.242, "c": 9.375}, "sites": [["Ba", "2g", 0, 0.5, 0.3337], ["Mn", "1a", 0, 0, 0], ["Se", "2g", 0, 0.5, 0.8447], ["F", "1c", 0.5, 0.5, 0.5], ["F", "1d", 0, 0, 0.5]], "relaxed_in": "r²SCAN", "starting_structure": "a calculated one from the Open Quantum Materials Database"}, "ground_state": {"method": "r²SCAN", "program": "dft", "energy_above_hull_meV_per_atom": 7, "magnetic_order": "antiferromagnetic"}, "notes_on_the_results": {"notes": ["It isn't an altermagnet, since a translation takes one spin's atoms to the other's, which makes the two spins' bands the same at every k-point. None of the orders that were searched is one.", "The remaining notes are on the crystal's structure and ground state.", "Without a U, the gap in r²SCAN of a compound with moments on an open d shell can be several times too narrow."]}}